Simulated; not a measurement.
{"formula": "AgSbTe", "space_group": "C2/m", "property": "orbital make-up of the electronic states", "method": {"name": "r²SCAN+rVV10, with Löwdin's projections of the states", "program": "our DFT code", "known_error": "In our tests on 61 crystals, our DFT code and VASP agreed within 0.05 eV on a centre and 1 point on a share nine times in ten, but another choice of orbitals often changes a share by 10 to 60% of itself, and typically moves a centre by 0.1 eV, or by 0.3 for an early metal's d and 0.7 for a metal's p."}, "notes": ["Our DFT code projects the states on free atoms' orbitals, made orthogonal by Löwdin's method, and our own script averages over energy, so counts and shares are approximate.", "A shell's centre is the mean energy of the middle 80% of its filled states, over all its element's atoms, and its marks are the means around their 10% and 90% points. Its count includes its share of the bonds, so a formally empty shell has one too.", "Energies are from the Fermi level, and states are counted down to −12 eV, or −17 for Sb 5s, Sb 5p, Te 5s and Te 5p. A shell may have gaps between its marks, so its centre is a mean and needn't be a level. Weight in a distant band can pull a mark far out, and the centre too.", "Densities of states are of both spins, and are converged to about 5%, except beside narrow peaks and in dips. Those at the Fermi level are averaged over about 0.1 eV, so beside a steep edge they take in its tail.", "The rest of the states lies in shells that aren't named, such as most elements' outer s, or in no orbital, as between the atoms. Most metals' empty p shells aren't projected on, so their neighbours' counts and shares take in part of that weight.", "These states are calculated without spin–orbit coupling, which would split Sb 5p and Te 5p."], "structure": {"cell": {"a": 12.589, "b": 4.11, "c": 7.917, "beta": 128.73}, "sites": [["Ag", "4i", 0.2423, 0, 0.235], ["Sb", "4i", 0.1184, 0, 0.4236], ["Te", "4i", 0.4113, 0, 0.1244]], "relaxed_in": "r²SCAN+rVV10", "starting_structure": "a calculated one from the Alexandria database"}, "values": {"filled_shells": {"Ag 4d": {"electrons_per_atom": 9.8, "centre_eV": -4.93, "lower_mark_eV": -5.6, "upper_mark_eV": -3.7}, "Sb 5s": {"electrons_per_atom": 1.9, "centre_eV": -9.12, "lower_mark_eV": -11.8, "upper_mark_eV": -3.0}, "Sb 5p": {"electrons_per_atom": 3.2, "centre_eV": -3.24, "lower_mark_eV": -7.2, "upper_mark_eV": -0.7}, "Te 5s": {"electrons_per_atom": 1.9, "centre_eV": -11.58, "lower_mark_eV": -12.6, "upper_mark_eV": -6.7}, "Te 5p": {"electrons_per_atom": 4.3, "centre_eV": -3.13, "lower_mark_eV": -6.1, "upper_mark_eV": -0.9}}, "states_at_the_fermi_level_per_eV_per_atom": 0.33, "mean_states_per_eV_per_atom_in_ranges_from_the_fermi_level": {"−1.5 to 0 eV": 0.44, "−0.3 to 0 eV": 0.32, "0 to 0.3 eV": 0.31, "0 to 1.5 eV": 0.38}, "shares_at_the_fermi_level_percent": {"Sb 5p": 45, "Te 5p": 35, "Ag 4d": 7, "Sb 5s": 5, "Te 5s": 2, "the rest": 7}, "states_at_the_fermi_level_per_eV_per_atom_of_its_element": {"Ag 4d": 0.067, "Sb 5s": 0.048, "Sb 5p": 0.45, "Te 5s": 0.016, "Te 5p": 0.35}}, "ground_state": {"method": "r²SCAN+rVV10", "program": "our DFT code", "energy_above_hull_meV_per_atom": 82, "magnetic_order": "none"}, "notes_on_the_results": {"notes": ["Within 1.5 eV of the Fermi level the density of states, per eV and atom and averaged over about 0.1 eV, is highest (0.64) at −1.00 eV. Within 1.5 eV of the Fermi level it is lowest (0.29) at +0.30 eV."]}, "run_times": {"this_property": ["Our DFT code, r²SCAN+rVV10 single point with density of states (6 atoms, 10×10×10 k-mesh, 18×18×18 k-mesh for the density of states): 62 s on 16 vCPUs (AMD EPYC)."]}}